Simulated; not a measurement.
{"property": "core-level binding energies and their shifts (XPS)", "surface": "amorphous SiO₂ with 2.1 OSiMe₃ and 2.1 OH per nm²", "species": "MoF6 (molybdenum hexafluoride), adsorbed whole. Its Mo is bonded to 1 O of the surface. It accepts 1 hydrogen bond.", "structure_from": "r²SCAN+rVV10 in our DFT code relaxed it, after a search with a learned potential. It's the lowest structure found in which the adsorbate stays whole, but the search also met a lower product of a reaction. In that functional it lies at -0.65 eV from the clean slab and the free adsorbate.", "series": ["Core levels after adsorption of compounds of Mo on amorphous SiO₂ with 2.1 OSiMe₃ and 2.1 OH per nm², changing the ligands"], "slab": "The slab was cut from a glass that the learned potential PET-MAD-S 1.6 quenched from the melt, and that r²SCAN+rVV10 relaxed to zero stress. Its lower part is held, and the cut bonds there are capped with H or OH. That potential chose which silanols to condense, and annealed the top, and r²SCAN+rVV10 then chose among several forms. SiMe₃ took the place of H in half of the silanols. Here its cell has 60 O, 32 Si, 36 H, 9 C, Mo and 6 F in all, on 1.45 nm², which makes 0.69 of the added species per nm². This is one patch of 1.5 nm² of one glass, whose sites differ from each other and from other patches'. It has strained small rings, and hollows about 5 Å deep. The clean face is metastable, as a rearranged form of a slab of 137 atoms lies about 0.1 eV lower in r²SCAN+rVV10.", "definition": "A binding energy is the energy that takes one electron out of that atom's core shell, with the other electrons relaxed and the nuclei held, as in the main line of an X-ray photoelectron spectrum (XPS). It counts from the clean face's vacuum level, with the substrate's own lines held where they are on the clean face, as spectra are aligned in practice. A measured spectrum counts from the sample's Fermi level, and so lies several eV lower, so it's the distances between the lines here, the substrate's included, that compare with one. A shift is this line less the other, so that a positive one is a higher binding energy. Its initial-state part is the change in the depth of the shell's Kohn–Sham level without a hole, and its final-state part is the rest, which is negative where the hole is better screened. Satellites, multiplets and vibrations are left out.", "method": "Plane-wave PAW DFT in VASP 6.6.1, in r²SCAN, HSE06 and PBEsol, all on that one structure, with a cutoff of 450 eV, real-space projectors, Gaussian smearing of 0.05 eV, the Γ point, and the Coulomb kernel cut off across the vacuum. The PAW files are O, Si_GW, H, C, Mo_sv and F. Each energy is the difference of two self-consistent total energies, with and without the hole (ΔSCF). The hole is spherical and has no spin, and the rest of the core is frozen. The runs have no spin. The electron leaves the slab. Our own classical correction turns the thin slab, with a hole in every cell, into a thick solid with one hole. It treats the hole as a charge in a layered dielectric (after Komsa and Pasquarello, Phys. Rev. Lett. 110, 095505, 2013), whose permittivity is the slab's own answer to a field in r²SCAN. With a hole the bands' fillings are held, with few or no empty bands, so VASP's warnings of too few bands and of their order are expected. The energy is minimised until a step gains under 3 meV, or for at most 16 steps (twice, if those still gain over 30), in PBEsol from the ground state's orbitals, and then in each other functional from the last one's. That aims at the state which grows out of the ground state, though where the hole pulls an empty level down, electrons can drift into it. Charges are Bader's, from critic2, and count the hole's own. They're only a rough guide to a shift, since a hole makes its atom's basin swell, and the border between two atoms of one element moves easily. So a species' gain of Bader electrons overstates what the hole draws from the slab, most of all where its atom is bonded to the surface. A bond here is a distance within about 0.4 Å of the sum of two covalent radii.", "scale": "", "known_errors": "Our lab check was on OH, water and small molecules on oxides, half of them on TiO₂. r²SCAN missed 14 measured shifts between two lines of one element in one sample by 0.30 eV on average, or 11% of their mean size (HSE06 by 0.31 eV and PBEsol by 0.29 eV), and by 1.1 at most, and had the right sign in 14 of the 14 of 0.2 eV or more. It missed 4 distances between lines of unlike elements by 0.34 eV on average, or 0.16% (HSE06 by 0.26 eV and PBEsol by 0.53 eV), and by 0.5 at most. That met our own marks. It had no case like this one, with such a species on this sort of substrate, so these values' errors may be larger. A transition metal's own line in a compound is less sure: r²SCAN missed 6 measured shifts of Ti, Cr, Fe and Co between gases by 0.45 eV on average, or 18% (HSE06 by 0.30 eV). The scale of Mo is set in a metallic crystal, and carries over to other materials less well. On such scales r²SCAN's binding energies of gases were off from measurements by -0.1 to +0.1 eV for Sn, -1.2 to -0.3 eV for Ti, -1.1 to -0.3 eV for Cr, +0.3 to +0.4 eV for Fe and +0.2 to +0.9 eV for Co (at most 0.3%), and no other element was tested. A distance between such a line and another element's has that error too, and shifts between like compounds should be surer. On the molecules by which we chose the PAW files, r²SCAN's shifts differed on average from those of all-electron PySCF, whose whole core relaxes, by 0.17 eV for Mo (3%; 4 molecules; 0.04 eV in the final-state part alone), 0.03 eV for F (3%; 8 molecules; 0.01 eV in the final-state part alone), 0.03 eV for O (2%; 8 molecules; 0.05 eV in the final-state part alone) and 0.18 eV for Si (7%; 6 molecules; 0.11 eV in the final-state part alone). In tests on a few insulators and semiconductors, a line moved by 0.03 eV on average and 0.16 at most with the holes twice as far apart, at the same coverage (21 holes, in PBEsol); by 0.03 eV on average and 0.10 at most with a thicker slab (9 holes, in PBEsol); by 0.01 eV on average and 0.08 at most with a finer k-mesh (15 holes, in PBEsol); by 0.03 eV on average and 0.13 at most with a cutoff of 600 eV and exact projectors (9 holes, in r²SCAN). Between our thin slabs of one compound, the distance of the substrate's own lines from each other varies by up to about 0.4 eV (0.7 in SrTiO₃). No shift of a surface species from a free molecule was checked against measurements, and such a one also has the error of the face's vacuum level. The lines are for this coverage, and include the field of the species in the other cells. In three PBEsol tests outside metals, a quarter of the coverage moved a line by 0.14 to 0.37 eV, or 14 to 27% of the species' change to the vacuum level. A line also depends on its structure: bonds 0.02 Å shorter moved one molecule's Hf 4f by 0.22 eV.", "substrate": {"about": "Its own lines are of a hole on one atom near the clean slab's middle, which is only 7 Å under its outermost atoms, moved by their initial-state shifts to the mean of that element's atoms there.", "binding_energy_eV": {"Si 2p3/2": {"r²SCAN": 108.38, "HSE06": 108.42, "PBEsol": 108.13}, "O 1s": {"r²SCAN": 537.58, "HSE06": 537.54, "PBEsol": 537.54}}, "standard_deviation_of_those_atoms'_levels_in_r²SCAN_eV": {"Si": 0.18, "O": 0.16}, "electronic_permittivity_in_the_slab's_middle_in_r²SCAN": 2.3, "change_of_the_vacuum_level_from_the_clean_face's_in_r²SCAN_eV": -0.12}, "lines": [{"line": "Mo 3d5/2", "atom": "Mo1", "which_is": "Mo in MoF6, bonded to 6 F, and to O of the surface", "atoms_like_it_with_itself": 1, "bond_lengths_ang": {"F": [1.84, 1.84, 1.85, 1.85, 1.86, 1.9], "surface O": [2.2]}, "height_over_the_clean_face's_outermost_heavy_atom_ang": -2.2, "binding_energy_eV": {"r²SCAN": null, "HSE06": null, "PBEsol": null}}, {"line": "F 1s", "atom": "F2", "which_is": "F in MoF6, bonded to Mo", "atoms_like_it_with_itself": 6, "bond_lengths_ang": {"Mo": [1.85]}, "height_over_the_clean_face's_outermost_heavy_atom_ang": -3.7, "doubt": "Its energy was slow to settle, probably as electrons drifted into a level that the hole pulls down. So every functional's value may include some or all of that transfer, and a measured line may be split, or lie higher. ", "binding_energy_eV": {"r²SCAN": 690.89, "HSE06": 690.96, "PBEsol": 690.79}, "shifts": [{"from": "free MoF6's F bonded to Mo", "eV": {"r²SCAN": -2.25, "HSE06": -2.25, "PBEsol": -2.3}, "initial-state_part_in_r²SCAN_eV": -1.11, "final-state_part_in_r²SCAN_eV": -1.14}], "in_r²SCAN": {"bader_charge_without_and_with_the_hole_e": [-0.55, 0.05], "species'_gain_of_bader_electrons_with_the_hole": 0.17, "range_of_the_like_atoms'_initial-state_shifts_from_this_one_eV": [-0.11, 0.08], "correction_for_the_hole's_images_already_included_eV": 2.31}}, {"line": "O 1s", "atom": "O3", "which_is": "surface O bonded to H and Si, and to Mo of the species", "atoms_like_it_with_itself": 1, "bond_lengths_ang": {"H": [1.01], "Si": [1.66], "species Mo": [2.2]}, "hydrogen_bonds": ["donated to O, 1.60 Å from the H"], "height_over_the_clean_face's_outermost_heavy_atom_ang": -3.0, "binding_energy_eV": {"r²SCAN": 538.45, "HSE06": 538.51, "PBEsol": 538.37}, "shifts": [{"from": "the substrate's own line", "eV": {"r²SCAN": 0.87, "HSE06": 0.96, "PBEsol": 0.82}, "initial-state_part_in_r²SCAN_eV": 0.96, "final-state_part_in_r²SCAN_eV": -0.09}], "in_r²SCAN": {"bader_charge_without_and_with_the_hole_e": [-1.44, -0.88], "correction_for_the_hole's_images_already_included_eV": 2.31}}], "agreement_of_the_functionals": {"shifts_whose_sign_they_agree_on": 2, "shifts_whose_sign_they_disagree_on": 0, "their_mean_span": "0.10 eV, or 6% of the shifts' mean size"}, "clean_face's_top_atoms'_binding_energies_in_r²SCAN_eV": ["O bonded to H and Si, 3.2 Å deep: 537.10", "O bonded to H and Si, 3.8 Å deep: 538.13", "O bonded to 2 Si, 4.9 Å deep: 537.47"], "structure": {"about": "In Å, with z along the outward normal. The atoms with lines are numbered, and the rest of the species and the slab's nearest atoms follow.", "cell_ang": [[12.048, 0.0, 0.0], [-0.184, 12.041, 0.0], [0.0, 0.0, 24.0]], "atoms": ["Mo1 0.00 0.00 0.00", "F2 -0.83 -0.69 -1.50", "O3 1.48 -1.44 -0.74", "F -0.46 -1.67 0.67", "F 1.22 0.93 -1.12", "F -0.94 0.45 1.52", "F -0.98 1.48 -0.51", "F 1.41 0.19 1.17", "H 1.30 -2.39 -0.49", "Si 2.69 -1.28 -1.88", "H 1.26 2.76 -1.48", "H -1.40 -3.69 1.52", "H 1.31 -2.25 2.34", "O 3.42 -2.73 -1.89", "O 1.24 -3.97 -0.23", "H -3.04 -1.19 1.38", "O 2.03 -0.95 -3.31", "O -1.46 3.96 -1.42", "O 3.75 -0.15 -1.42", "H -3.30 -0.58 -0.26", "O 1.20 3.72 -1.37", "O 0.45 1.09 -3.83", "O -3.67 2.60 -1.48", "H 4.23 -2.80 -1.37", "C -0.90 -4.66 1.59", "Si -2.61 3.42 -2.40", "Si 0.93 -4.51 1.35", "C -3.80 -0.83 0.68", "C 1.74 -3.25 2.46", "O -1.95 2.40 -3.47", "H -4.22 0.09 1.10", "O 1.11 -3.99 -2.89"]}, "run_times": ["the ground state of a slab in VASP, in PBEsol and then r²SCAN and then HSE06, with its answer to a field (144 atoms): 1,038 s on 16 vCPUs (Intel Xeon).", "a core hole of a slab in VASP, in PBEsol and then r²SCAN and then HSE06, 3 runs (144 atoms): 833 to 1,203 s each on 16 vCPUs (Intel Xeon)."]}